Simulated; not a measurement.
{"formula": "MgZnSe2", "space_group": "P-4m2", "property": "a dopant's or impurity's charge states, levels and formation energy", "of": {"defect": "Pb on Zn's site"}, "series": ["Guests on Zn's site in MgZnSe2 (P-4m2)", "Pb on Zn's site in different crystals"], "results": {"r²SCAN+rVV10": {"method": {"name": "r²SCAN+rVV10 supercell at one k-point, searched from several starting structures in PBEsol, corrected for its size, and set against HSE06's band edges, with the energies of the states that are stable or nearly so from a larger supercell of 96 atoms", "program": "VASP 6.6.1 for the supercells and the alignment of the band edges, and our DFT code for the host's permittivities, gap in HSE06 and competing phases, with our own scripts for the search, the relaxations and the size correction", "known_error": "As it's run here, against 16 measured levels of s and p elements on a site (12 in Si or Ge), this method was 0.09 eV off on average, or 7% of the gap (34% at worst), where guessing mid-gap is 31% off. That passed our mark. It gave no value for 2 more. The tests of the method as it's run here weren't blind: the calculation, and our rules for which values count, were refined after results on those cases had been seen, though nothing was fitted to them. Formation energies were checked only for 8 interstitial 3d metals in Si, and were 0.43 eV (16%) from measured ones on average, and mostly too low.", "formation_energies": "They are VASP's, all raised by 0.03 eV, which is our DFT code's difference from it on single points at a charge of 0, each with its own elements. That is because VASP's PAW files here are lighter."}, "values": {"host_band_gap_in_HSE06_eV": 2.94, "stable_charges": [2, 1, 0], "further_charges_may_be_stable": true, "transition_levels": [{"charges": "+2/+1", "above_valence_band_eV": 0.43, "below_conduction_band_eV": 2.51}, {"charges": "+1/0", "above_valence_band_eV": 1.04, "below_conduction_band_eV": 1.91}], "formation_energy_with_fermi_level_at_valence_band_top_eV": {"+2": -0.39, "+1": 0.04, "0": 1.08}, "formation_energy_with_fermi_level_in_mid_gap_eV": 1.08, "growth_for_these_energies": {"favours_the_defect": "most", "chemical_potentials_from_elements_at_0_K_eV": {"Pb": 0.0, "Zn": -0.33}, "in_equilibrium_with": ["the phases into which the crystal would decompose, in its place", "solid PbSe from the Materials Project", "solid ZnSe from the Materials Project"]}, "unpaired_electrons": {"+2": 0, "+1": 1, "0": 0}, "capture_of_a_carrier": {"charge_before": 1, "captures": "electron", "zero_phonon_line_eV": 1.91, "relaxation_energy_eV": 0.33, "mean_phonon_energy_meV": 27, "huang_rhys_factor": 12.0, "classical_barrier_to_nonradiative_capture_eV": 1.91, "emission_peak_if_radiative_eV": 1.58, "emission_width_at_300_K_eV": 0.32}}, "bader_charges": {"method": "Bader's partition of r²SCAN+rVV10's density in our DFT code, on VASP's structures and spins, in units of e. They are usually much smaller than formal charges.", "by_the_cell's_charge": {"+2": {"guest": 1.04, "atom_that_it_replaces": 0.85, "nearest_neighbours": [{"element": "Se", "count": 4, "mean_charge": -0.99, "in_the_perfect_crystal": -1.25}]}, "+1": {"guest": 0.95, "atom_that_it_replaces": 0.85, "nearest_neighbours": [{"element": "Se", "count": 4, "mean_charge": -1.12, "in_the_perfect_crystal": -1.25}]}, "0": {"guest": 0.9, "atom_that_it_replaces": 0.85, "nearest_neighbours": [{"element": "Se", "count": 4, "mean_charge": -1.26, "in_the_perfect_crystal": -1.25}]}}}, "second_code": {"method": "Our DFT code repeated the stable states in r²SCAN+rVV10 as single points on VASP's structures and spins, with its own PAW files and its own energies of the elements. It then searched each for a lower electronic state, with the spin free and the atoms held. The structures, the band edges, any change in a larger supercell and any hydrogen-like estimate are taken from the first calculation, so those aren't checked.", "levels_above_valence_band": {"(+2/+1)": {"VASP_eV": 0.43, "dft_eV": 0.46, "difference_as_percent_of_the_gap": 1.0}, "(+1/0)": {"VASP_eV": 1.04, "dft_eV": 1.05, "difference_as_percent_of_the_gap": 0.4}}, "formation_energy_from_the_elements_in_mid_gap": {"VASP_eV": 1.38, "dft_eV": 1.41, "difference_as_percent": 2.2}, "search_by_charge": {"+2": "It found no state more than 0.05 eV lower.", "+1": "It found no state more than 0.05 eV lower.", "0": "It found no state more than 0.05 eV lower."}}, "g0w0": {"method": "Our DFT code ran G₀W₀ from r²SCAN, without spin–orbit coupling, on the host's own cell, with a k-mesh of 4×4×3, and on the defect's closed shells, with the supercell's 48 sites and one k-point. A closed shell's quasiparticle gives the level with the atoms held, and our own code corrects that for the cell's size, taking its charge as a point. VASP's energy of the relaxation that follows is added where an electron leaves, and subtracted where one arrives. A level that takes several electrons at once is the mean of its steps. These levels weren't converged in the cell's size or checked against measurements, and a d or f level can depend strongly on the functional from which G₀W₀ starts.", "host's_gap_eV": 3.52, "levels": {"(+2/+1)": {"r²SCAN+rVV10's_level_as_percent_of_HSE06's_gap": 15, "G₀W₀'s_level_above_its_valence_band_eV": 0.7, "as_percent_of_its_gap": 20, "steps": [{"from_charge": 2, "to_charge": 1, "G₀W₀'s_level_with_the_atoms_held_eV": 1.12, "r²SCAN+rVV10's_relaxation_energy_eV": 0.48, "change_in_a_larger_supercell_eV": 0.06}]}, "(+1/0)": {"r²SCAN+rVV10's_level_as_percent_of_HSE06's_gap": 35, "G₀W₀'s_level_above_its_valence_band_eV": 1.28, "as_percent_of_its_gap": 36, "steps": [{"from_charge": 0, "to_charge": 1, "G₀W₀'s_level_with_the_atoms_held_eV": 0.96, "r²SCAN+rVV10's_relaxation_energy_eV": 0.3, "change_in_a_larger_supercell_eV": 0.02}]}}}}, "HSE06": {"method": {"name": "HSE06 supercell at one k-point, with the atoms relaxed from where r²SCAN+rVV10 left them after a search in PBEsol, and corrected for its size, with r²SCAN+rVV10's changes of energy in a larger supercell of 96 atoms", "program": "Our DFT code, after the semilocal runs in VASP 6.6.1, with our own scripts for the search, the relaxations and the size correction", "known_error": "As it's run here, against 18 measured levels of s and p elements on a site (13 in Si or Ge), this method was 0.08 eV off on average, or 9% of the gap (36% at worst), and mostly too high, where guessing mid-gap is 32% off. That passed our mark. The tests of the method as it's run here weren't blind: the calculation, and our rules for which values count, were refined after results on those cases had been seen, though nothing was fitted to them."}, "values": {"host_band_gap_eV": 2.94, "stable_charges": [2, 1, 0], "further_charges_may_be_stable": true, "transition_levels": [{"charges": "+2/+1", "above_valence_band_eV": 0.54, "below_conduction_band_eV": 2.4}, {"charges": "+1/0", "above_valence_band_eV": 1.06, "below_conduction_band_eV": 1.88}], "capture_of_a_carrier": {"charge_before": 1, "captures": "electron", "zero_phonon_line_eV": 1.88, "relaxation_energy_eV": 0.38, "mean_phonon_energy_meV": 27, "huang_rhys_factor": 14.2, "classical_barrier_to_nonradiative_capture_eV": 1.47, "emission_peak_if_radiative_eV": 1.5, "emission_width_at_300_K_eV": 0.34}}}, "DD-RSH-CAM": {"method": {"name": "DD-RSH-CAM supercell at one k-point, with the atoms relaxed from where r²SCAN+rVV10 left them after a search in PBEsol, and corrected for its size, with r²SCAN+rVV10's changes of energy in a larger supercell of 96 atoms", "program": "Our DFT code, after the semilocal runs in VASP 6.6.1, with our own scripts for the search, the relaxations and the size correction", "known_error": "As it's run here, against 16 measured levels of s and p elements on a site (13 in Si or Ge), this method was 0.10 eV off on average, or 10% of the gap (42% at worst), and mostly too high, where guessing mid-gap is 31% off. That passed our mark. It gave no value for 2 more. The tests of the method as it's run here weren't blind: the calculation, and our rules for which values count, were refined after results on those cases had been seen, though nothing was fitted to them."}, "values": {"host_band_gap_eV": 3.75, "stable_charges": [2, 1, 0], "further_charges_may_be_stable": true, "transition_levels": [{"charges": "+2/+1", "above_valence_band_eV": 1.02, "below_conduction_band_eV": 2.74}, {"charges": "+1/0", "above_valence_band_eV": 1.53, "below_conduction_band_eV": 2.22}], "capture_of_a_carrier": {"charge_before": 1, "captures": "electron", "zero_phonon_line_eV": 2.22, "relaxation_energy_eV": 0.41, "mean_phonon_energy_meV": 27, "huang_rhys_factor": 15.1, "classical_barrier_to_nonradiative_capture_eV": 2.02, "emission_peak_if_radiative_eV": 1.82, "emission_width_at_300_K_eV": 0.36}}}}, "agreement": "The functionals r²SCAN+rVV10, HSE06 and DD-RSH-CAM agree that this defect can turn positive (a donor level), and that it is stable at a charge of +2, +1 and 0. A level counts here however deep it is, and needn't dope the crystal. Further charges may be stable in each. Of the levels that can be compared, (+2/+1) differs most: r²SCAN+rVV10, HSE06 and DD-RSH-CAM put it 15%, 18% and 27% of the way up their gaps, and differ by 12% of the gap. These results aren't independent: the hybrids start from r²SCAN+rVV10's structures and spins, or from each other's, and try no other charge, and r²SCAN+rVV10 takes HSE06's band edges.", "formation_energy_from_the_elements_in_mid_gap": {"about": "The guest comes from its element at 0 K, and any atom that it replaces returns to its own, so no compound limits their chemical potentials. The Fermi level is in the middle of HSE06's gap, and each method has its own lowest charge there. The elements have r²SCAN's structures and magnetic orders in each method, but for weak moments and moves worth under 0.05 eV, and any change that r²SCAN found in a larger supercell is added in each. Unless it's noted otherwise, the r²SCAN and rev-vdW-DF2 values are VASP's, shifted by our DFT code's difference from it on single points in r²SCAN. The HSE06 value comes from the same code and supercells as its levels, with no dispersion forces. The rev-vdW-DF2 value comes from single points in VASP on r²SCAN's structures and spins, at each charge within 0.5 eV of the lowest in r²SCAN. HSE06's and rev-vdW-DF2's formation energies haven't been checked against measurements.", "r²SCAN+rVV10": {"program": "VASP, shifted towards our DFT code", "charge": 0, "energy_eV": 1.41}, "HSE06": {"program": "our DFT code", "charge": 0, "energy_eV": 1.73, "by_charge_with_fermi_level_at_valence_band_top_eV": {"+2": 0.13, "+1": 0.67, "0": 1.73}}, "rev-vdW-DF2": {"program": "VASP, shifted towards our DFT code", "charge": 0, "energy_eV": 1.47}, "agreement": {"on_the_sign": "they agree", "spread_eV": 0.32, "spread_as_percent_of_the_mean_size": 21}}, "explaining_quantities": {"about": "These are for the first supercell, and the charges that came out stable, except those whose energy is only an estimate. Each functional relaxes from the last one's structure, and stops once it's predicted to gain under 8 meV more (16 in r²SCAN, after its first step), so distances may be a few hundredths of an Å off its own minimum, or still the last one's. One k-point can split bonds that should be equal, by as much as 6% for a soft centre in a narrow gap, and so a splitting of that size doesn't show a real distortion. A guest's move off its site may be false too. Orbitals are Kohn–Sham ones at the supercell's one k-point, which misses the band edges, and count from that functional's own valence-band top with no correction for the cell's charge, so they aren't transition levels. The nearest atoms needn't all be bonded.", "host_band_edges_on_r²SCAN+rVV10's_structure_with_the_mean_potentials_aligned": {"r²SCAN+rVV10": {"valence_band_top_eV": 0.0, "conduction_band_bottom_eV": 2.42}, "HSE06": {"valence_band_top_eV": -0.35, "conduction_band_bottom_eV": 2.6}}, "host_static_permittivity_in_r²SCAN_principal_values": [7.8, 8.1, 8.1], "r²SCAN+rVV10": {"moments_and_shares": "within VASP's atomic spheres", "nearest_atoms_of_the_replaced_atom_Å": {"Se": [2.47, 2.47, 2.47, 2.47]}, "by_charge": {"+2": {"nearest_atoms_Å": {"Se": [2.64, 2.64, 2.64, 2.65]}, "guest_off_its_site_Å": 0.02, "largest_move_of_a_host_atom_Å": 0.19, "the_cell's_moment_μB": 0, "highest_filled_orbital": {"eV": -0.32, "percent_on_the_guest": 0}, "lowest_empty_orbital": {"eV": 0.78, "percent_on_the_guest": 24}}, "+1": {"no_atom_moved_in_this_functional": true, "nearest_atoms_Å": {"Se": [2.78, 2.78, 2.78, 2.79]}, "guest_off_its_site_Å": 0.02, "largest_move_of_a_host_atom_Å": 0.34, "the_cell's_moment_μB": 1, "moment_on_the_guest_μB": 0.11, "highest_filled_orbital": {"eV": 0.49, "percent_on_the_guest": 20}, "lowest_empty_orbital": {"eV": 0.91, "percent_on_the_guest": 21}}, "0": {"no_atom_moved_in_this_functional": true, "nearest_atoms_Å": {"Se": [2.87, 2.87, 2.88, 2.89]}, "guest_off_its_site_Å": 0.03, "largest_move_of_a_host_atom_Å": 0.46, "the_cell's_moment_μB": 0, "highest_filled_orbital": {"eV": 0.82, "percent_on_the_guest": 18}, "lowest_empty_orbital": {"eV": 3.26, "percent_on_the_guest": 16}}}}, "HSE06": {"moments_and_shares": "Hirshfeld's and Voronoi's, in our DFT code", "nearest_atoms_of_the_replaced_atom_Å": {"Se": [2.47, 2.47, 2.47, 2.47]}, "by_charge": {"+2": {"nearest_atoms_Å": {"Se": [2.62, 2.62, 2.62, 2.62]}, "guest_off_its_site_Å": 0.02, "largest_move_of_a_host_atom_Å": 0.16, "the_cell's_moment_μB": 0, "highest_filled_orbital": {"eV": -0.36, "percent_on_the_guest": 0}, "lowest_empty_orbital": {"eV": 1.49, "percent_on_the_guest": 19}}, "+1": {"nearest_atoms_Å": {"Se": [2.76, 2.76, 2.76, 2.76]}, "guest_off_its_site_Å": 0.02, "largest_move_of_a_host_atom_Å": 0.31, "the_cell's_moment_μB": 1, "moment_on_the_guest_μB": 0.12, "highest_filled_orbital": {"eV": 0.71, "percent_on_the_guest": 16}, "lowest_empty_orbital": {"eV": 1.52, "percent_on_the_guest": 17}}, "0": {"nearest_atoms_Å": {"Se": [2.84, 2.84, 2.85, 2.87]}, "guest_off_its_site_Å": 0.03, "largest_move_of_a_host_atom_Å": 0.43, "the_cell's_moment_μB": 0, "highest_filled_orbital": {"eV": 1.01, "percent_on_the_guest": 14}, "lowest_empty_orbital": {"eV": 3.85, "percent_on_the_guest": 15}}}}, "DD-RSH-CAM": {"moments_and_shares": "Hirshfeld's and Voronoi's, in our DFT code", "nearest_atoms_of_the_replaced_atom_Å": {"Se": [2.48, 2.48, 2.48, 2.48]}, "by_charge": {"+2": {"nearest_atoms_Å": {"Se": [2.62, 2.62, 2.62, 2.63]}, "guest_off_its_site_Å": 0.01, "largest_move_of_a_host_atom_Å": 0.16, "the_cell's_moment_μB": 0, "highest_filled_orbital": {"eV": -0.37, "percent_on_the_guest": 0}, "lowest_empty_orbital": {"eV": 2.21, "percent_on_the_guest": 20}}, "+1": {"nearest_atoms_Å": {"Se": [2.75, 2.75, 2.76, 2.76]}, "guest_off_its_site_Å": 0.02, "largest_move_of_a_host_atom_Å": 0.3, "the_cell's_moment_μB": 1, "moment_on_the_guest_μB": 0.12, "highest_filled_orbital": {"eV": 0.88, "percent_on_the_guest": 17}, "lowest_empty_orbital": {"eV": 2.28, "percent_on_the_guest": 18}}, "0": {"nearest_atoms_Å": {"Se": [2.86, 2.86, 2.87, 2.88]}, "guest_off_its_site_Å": 0.03, "largest_move_of_a_host_atom_Å": 0.43, "the_cell's_moment_μB": 0, "highest_filled_orbital": {"eV": 1.15, "percent_on_the_guest": 15}, "lowest_empty_orbital": {"eV": 4.58, "percent_on_the_guest": 18}}}}}, "structure": {"host": {"relaxed_in": "r²SCAN+rVV10", "relaxed_by": "our DFT code", "cell": {"a": 4.081, "c": 5.816}, "sites": [["Mg", "1a", 0, 0, 0], ["Zn", "1c", 0.5, 0.5, 0.5], ["Se", "2g", 0, 0.5, 0.2628]], "starting_structure": "an ordered model of a disordered alloy, made by putting other elements into a structure from the Materials Project or the Crystallography Open Database and relaxing it with the learned potential PET-OMat"}, "defect_in_r²SCAN+rVV10": {"supercell_vectors_Å": [[-4.081, -8.161, -5.816], [4.081, -8.161, 5.816], [-8.161, 4.081, 5.816]], "the_16_nearest_atoms_from_the_guest_by_charge_Å": {"+2": [["Se", 2.21, 0.01, -1.45], ["Se", 0.0, -2.18, 1.49], ["Se", 0.0, 2.18, 1.5], ["Se", -2.21, 0.0, -1.46], ["Mg", 2.04, -2.12, -2.96], ["Mg", 2.04, 2.13, -2.97], ["Zn", 0.0, 4.19, -0.05], ["Mg", -2.05, -2.12, -2.98], ["Mg", -2.05, 2.12, -2.98], ["Zn", 0.0, -4.19, -0.06], ["Mg", 2.12, -2.03, 3.01], ["Mg", 2.13, 2.04, 3.01], ["Zn", 4.21, 0.01, 0.12], ["Mg", -2.12, 2.04, 3.01], ["Mg", -2.13, -2.04, 3.01], ["Zn", -4.21, 0.0, 0.1]], "+1": [["Se", -0.01, 2.29, 1.59], ["Se", -0.01, -2.28, 1.59], ["Se", -2.32, -0.01, -1.54], ["Se", 2.32, 0.0, -1.54], ["Zn", -0.03, 4.16, -0.02], ["Zn", 0.01, -4.17, 0.0], ["Mg", 2.05, -2.12, -2.96], ["Mg", 2.06, 2.11, -2.97], ["Mg", -2.08, 2.09, -2.98], ["Zn", 4.19, 0.01, 0.09], ["Mg", -2.1, -2.11, -2.97], ["Mg", 2.11, -2.07, 3.0], ["Mg", 2.1, 2.08, 3.01], ["Zn", -4.22, -0.02, 0.03], ["Mg", -2.13, 2.07, 3.01], ["Mg", -2.13, -2.07, 3.01]], "0": [["Se", -0.03, -2.35, 1.64], ["Se", -0.04, 2.35, 1.64], ["Se", -2.39, -0.02, -1.6], ["Se", 2.39, 0.0, -1.62], ["Zn", -0.06, 4.14, 0.0], ["Zn", 0.0, -4.15, 0.02], ["Zn", 4.17, 0.02, 0.05], ["Mg", 2.05, -2.1, -2.97], ["Mg", 2.06, 2.09, -2.98], ["Mg", 2.07, -2.1, 2.99], ["Mg", 2.05, 2.11, 3.0], ["Mg", -2.13, 2.06, -2.99], ["Mg", -2.15, -2.1, -2.98], ["Mg", -2.13, -2.08, 3.01], ["Zn", -4.24, -0.04, -0.03], ["Mg", -2.15, 2.1, 3.0]]}}}, "notes": {"on all the methods": ["Charges from +2 to 0 were calculated, in a supercell of 48 atoms whose images lie 10.8 Å apart. There, at one mean-value k-point, away from Γ, VASP relaxed 22 defect structures with PBEsol, and then, with r²SCAN+rVV10, the best at each charge that the defect held. A relaxation stops, often at its first step in the second functional, once it is predicted to gain under 4 meV more in the first or 8 meV in the second (16 after its first step), and that gain is counted. One that runs out of steps may have up to 50 meV left. The size correction (after Kumagai and Oba) uses a static permittivity of 7.8 to 8.1 by axis. Of the structures in PBEsol, 12 began from random distortions, at charges of +2, +1 and 0. Where PBEsol left other forms near the best there, the lowest few were relaxed in r²SCAN+rVV10 too. That stage found no clearly lower state that is counted.", "Spin–orbit coupling is left out, and could move a level in the 6p shell of Pb by half an eV or more, though hardly one in its 6s shell. No run was made at a negative charge, since the search stops where PBEsol shows no level of the defect's own for more electrons, so such a state isn't ruled out.", "Only the nearest neighbours are listed, so longer bonds may be left out.", "Every value leaves out spin–orbit coupling, which in r²SCAN+rVV10 narrows the host's gap by 0.12 eV (5%).", "The host was relaxed with its symmetry kept. On a coarser k-mesh that both codes took, VASP's gap with the supercell's PAW files differs from our DFT code's in HSE06 by −0.015 eV (−0.5%), and in DD-RSH-CAM by −0.023 eV (−0.6%).", "DD-RSH-CAM's share of exact exchange comes from the electronic permittivity in r²SCAN, and wasn't made self-consistent. Fitted to the screening in the random-phase approximation on r²SCAN's bands, its inverse range is 1.19 Å⁻¹.", "The search can still miss a lower structure. In 91 settled defects of a random sample, twelve further random starting structures at each charge that they held lowered the least energy at some Fermi level by over 0.1 eV in 11, in r²SCAN's first supercell. The median of those falls was 0.4 eV (17% of the gap), and the largest 1.9 eV. Counting unstable charges too, 27 of 424 states fell by over 0.1 eV. This record's values include no such further random structures.", "To scale any error here, 0.1 eV is 3.4% of this crystal's gap in HSE06. The tests and other runs of ours that the methods' notes cite mostly used earlier builds of the programs."], "on r²SCAN+rVV10": ["Aligned by the mean electrostatic potential, HSE06's valence-band top lies 0.35 eV below r²SCAN+rVV10's, and its conduction-band bottom 0.18 eV above r²SCAN+rVV10's, whose gap is 2.42 eV with the supercell's settings. Unless it is said below, a deep level stays put while those edges move, so its depth changes by that edge's shift.", "With r²SCAN+rVV10, VASP also relaxed the states that are stable or nearly so in a larger supercell, of 96 atoms whose images lie 14.2 Å apart, and corrected them likewise. That changed their energies by −0.10 eV at +2, −0.04 eV at +1 and −0.02 eV at 0. The results include those changes, while the structures and the relaxation that follows a capture are the first cell's. Any other charge takes the change of the nearest one that was repeated. Counting from the valence-band top, the first cell alone gave (+2/+1) at 0.37 eV; (+1/0) at 1.01 eV.", "At a charge of +2, it has 4 Se at 2.65 Å, where Zn had 4 Se at 2.46 Å. At a charge of +1, with one unpaired electron and 87% of the atoms' spin on four Se and one Pb, it has 4 Se at 2.78 Å, where Zn had 4 Se at 2.46 Å. At a charge of 0, it has 4 Se at 2.88 Å, where Zn had 4 Se at 2.46 Å.", "These energies put the crystal 29 meV per atom above its competing phases of other formulas, which is within the functional's error, so it is taken as level with them, which narrows the chemical potentials' range or fixes them.", "At a charge of +1 the defect can capture an electron from the conduction-band bottom, which frees 1.91 eV. The atoms then move, by 2.3 amu^½ Å in mass-weighted distance, and give 0.33 eV to phonons, so the emission peaks at 1.58 eV. Of that relaxation, 0.12 eV is the correction for the cell's size, mostly for the ions' polarisation beyond it. The motion and its forces are only those within the cell. By the forces that set off that motion, the phonons' mean energy is 27 meV, and so the Huang–Rhys factor is 12. That makes the band 0.22 eV wide at half its height in the cold, and 0.32 eV at 300 K. The two states' parabolas cross 1.9 eV up, which is the classical barrier to capture without light. Any error in HSE06's gap passes into these energies. Stiff modes rule the phonons' mean energy, so the Huang–Rhys factor is a lower bound. In our tests of an earlier version of this method in GaN, emission peaks were 0.15 to 0.9 eV too low, or 4 to 26% of its gap.", "With the Fermi level less than 0.19 eV above the valence-band top its energy is below zero, so it would form until it had pushed the Fermi level back.", "HSE06 often makes so wide a gap too narrow, by a few tenths of an eV or, in the widest, by over 2 eV, so levels may lie further from one edge or both than is given, and one just inside the true gap may be missed. The edges' error also passes into the formation energies of charged states, and of those with a shallow or localised carrier.", "The chemical potentials rest on energies at 0 K in r²SCAN+rVV10, by our DFT code, of the elements, the host and any competing phases, each relaxed within its symmetry and searched for lower magnetic states in small cells. Those phases were picked from lists of known and predicted crystals by earlier calculations and learned potentials' estimates, so one may have been missed. Unmeasured cells that seem to be only the host with a little of the guest weren't counted.", "The formation energy depends only on the difference between the two chemical potentials, and other pairs may give the same."], "on HSE06": ["Our DFT code then relaxed the perfect cell and three of the defect's structures in HSE06, on the same lattice but without dispersion forces. The perfect cell's atoms moved by up to 0.01 Å, which gained 0.00 eV, and the defect's structures were given the same moves beforehand. The valence-band top and the gap of 2.94 eV are HSE06's by our DFT code for the crystal's own cell, whose atoms were relaxed likewise, but on a k-mesh and with its symmetry kept. That hardly changed the gap.", "At each structure's end our DFT code searched for a lower electronic state, with the net spin free. The atoms were held in that search, so it can miss a state that is lower only once they have moved. For the states that count it found none more than 0.03 eV lower.", "With r²SCAN+rVV10, VASP also relaxed the states that are stable or nearly so in a larger supercell, of 96 atoms whose images lie 14.2 Å apart, and corrected them likewise. That changed their energies by −0.10 eV at +2, −0.04 eV at +1 and −0.02 eV at 0. HSE06 wasn't run in that cell, and its energies at those charges are given the same changes. Any other charge takes the change of the nearest one that was repeated.", "As the Fermi level rises through the gap, the defect's charge goes from +2 to +1, then 0. (+2/+1) lies 0.54 eV above the valence-band top and 2.40 eV below the conduction-band bottom. (+1/0) lies 1.06 eV above the valence-band top and 1.88 eV below the conduction-band bottom. No negative state was found to be stable in the gap.", "Counting from the valence-band top, the study from r²SCAN+rVV10's energies, in the same gap, has (+2/+1) at 0.43 eV; (+1/0) at 1.04 eV.", "At a charge of +2, it has 4 Se at 2.62 Å, where Zn had 4 Se at 2.47 Å. At a charge of +1, with one unpaired electron and 81% of the atoms' spin on four Se and one Pb, it has 4 Se at 2.76 Å, where Zn had 4 Se at 2.47 Å. At a charge of 0, it has 4 Se at 2.85 Å, where Zn had 4 Se at 2.47 Å.", "The defect's own relaxation in HSE06 gained 0.01 eV at +2, 0.01 eV at +1 and 0.00 eV at 0.", "At a charge of +1 the defect can capture an electron from the conduction-band bottom, which frees 1.88 eV. The atoms then move, by 2.3 amu^½ Å in mass-weighted distance, and give 0.38 eV to phonons, so the emission peaks at 1.50 eV. Of that relaxation, 0.12 eV is the correction for the cell's size, mostly for the ions' polarisation beyond it. The motion and its forces are only those within the cell. By the forces that set off that motion, the phonons' mean energy is 27 meV, and so the Huang–Rhys factor is 14. That makes the band 0.24 eV wide at half its height in the cold, and 0.34 eV at 300 K. The two states' parabolas cross 1.5 eV up, which is the classical barrier to capture without light. Any error in HSE06's gap passes into these energies. Stiff modes rule the phonons' mean energy, so the Huang–Rhys factor is a lower bound. This hybrid's light, as it's calculated here, wasn't checked against measurement.", "HSE06 often makes so wide a gap too narrow, by a few tenths of an eV or, in the widest, by over 2 eV, so levels may lie further from one edge or both than is given, and one just inside the true gap may be missed."], "on DD-RSH-CAM": ["Our DFT code then relaxed the perfect cell and three of the defect's structures in DD-RSH-CAM, on the same lattice but without dispersion forces. The perfect cell's atoms moved by up to 0.02 Å, which gained 0.04 eV, and the defect's structures were given the same moves beforehand. The valence-band top and the gap of 3.75 eV are DD-RSH-CAM's by our DFT code for the crystal's own cell, whose atoms were relaxed likewise, but on a k-mesh and with its symmetry kept. That widened the gap by 0.01 eV. DD-RSH-CAM's share of exact exchange falls from 100% at short range to 19% at long range, which is the inverse of the crystal's electronic permittivity, and is half way between at 0.4 Å.", "At each structure's end our DFT code searched for a lower electronic state, with the net spin free. The atoms were held in that search, so it can miss a state that is lower only once they have moved. For the states that count it found none more than 0.03 eV lower.", "With r²SCAN+rVV10, VASP also relaxed the states that are stable or nearly so in a larger supercell, of 96 atoms whose images lie 14.2 Å apart, and corrected them likewise. That changed their energies by −0.10 eV at +2, −0.04 eV at +1 and −0.02 eV at 0. DD-RSH-CAM wasn't run in that cell, and its energies at those charges are given the same changes. Any other charge takes the change of the nearest one that was repeated.", "As the Fermi level rises through the gap, the defect's charge goes from +2 to +1, then 0. (+2/+1) lies 1.02 eV above the valence-band top and 2.74 eV below the conduction-band bottom. (+1/0) lies 1.53 eV above the valence-band top and 2.22 eV below the conduction-band bottom. No negative state was found to be stable in the gap.", "Counting from the valence-band top, the study from r²SCAN+rVV10's energies, in HSE06's gap of 2.9 eV, has (+2/+1) at 0.43 eV; (+1/0) at 1.04 eV. That puts (+2/+1) 2.51 eV and (+1/0) 1.91 eV below HSE06's conduction-band bottom.", "At a charge of +2, it has 4 Se at 2.62 Å, where Zn had 4 Se at 2.47 Å. At a charge of +1, with one unpaired electron and 83% of the atoms' spin on four Se and one Pb, it has 4 Se at 2.75 Å, where Zn had 4 Se at 2.47 Å. At a charge of 0, it has 4 Se at 2.87 Å, where Zn had 4 Se at 2.47 Å.", "The defect's own relaxation in DD-RSH-CAM gained 0.03 eV at +2, 0.03 eV at +1 and 0.01 eV at 0.", "At a charge of +1 the defect can capture an electron from the conduction-band bottom, which frees 2.22 eV. The atoms then move, by 2.6 amu^½ Å in mass-weighted distance, and give 0.41 eV to phonons, so the emission peaks at 1.82 eV. Of that relaxation, 0.12 eV is the correction for the cell's size, mostly for the ions' polarisation beyond it. The motion and its forces are only those within the cell. By the forces that set off that motion, the phonons' mean energy is 27 meV, and so the Huang–Rhys factor is 15. That makes the band 0.25 eV wide at half its height in the cold, and 0.36 eV at 300 K. The two states' parabolas cross 2.0 eV up, which is the classical barrier to capture without light. Any error in DD-RSH-CAM's gap passes into these energies. Stiff modes rule the phonons' mean energy, so the Huang–Rhys factor is a lower bound. This hybrid's light, as it's calculated here, wasn't checked against measurement."]}, "run_times": ["HSE06 single point, with a search for lower states, in our DFT code, 2 runs (48 atoms): 70 to 129 s each on 8 vCPUs (AMD EPYC).", "HSE06 relaxation, with a search for lower states, in our DFT code, 4 runs (48 atoms): 86 to 854 s each on 8 vCPUs (AMD EPYC, Intel Xeon).", "HSE06 band edges of the host in our DFT code (4 atoms): 5 s on 16 vCPUs (AMD EPYC).", "HSE06 relaxation of the host's own cell in our DFT code (4 atoms): 27 s on 8 vCPUs (Intel Xeon).", "HSE06 band edges of the host in our DFT code (4 atoms): 19 s on 8 vCPUs (Intel Xeon).", "DD-RSH-CAM single point, with a search for lower states, in our DFT code, 2 runs (48 atoms): 79 to 221 s each on 8 vCPUs (AMD EPYC).", "DD-RSH-CAM relaxation, with a search for lower states, in our DFT code, 4 runs (48 atoms): 173 to 1,503 s each on 8 vCPUs (AMD EPYC, Intel Xeon).", "DD-RSH-CAM band edges of the host in our DFT code (4 atoms): 6 s on 16 vCPUs (AMD EPYC).", "DD-RSH-CAM relaxation of the host's own cell in our DFT code (4 atoms): 16 s on 8 vCPUs (Intel Xeon).", "DD-RSH-CAM band edges of the host in our DFT code (4 atoms): 14 s on 8 vCPUs (Intel Xeon).", "HSE06 single point of a reference in our DFT code, 2 runs (1 to 2 atoms): 15 s each on 8 vCPUs (AMD EPYC).", "r²SCAN+rVV10 single point, with a search for lower states, in our DFT code, 4 runs (48 atoms): 35 to 137 s each on 8 vCPUs (AMD EPYC, Intel Xeon).", "r²SCAN+rVV10 single point of a reference in our DFT code, 2 runs (1 to 2 atoms): 4 s each on 8 vCPUs (AMD EPYC).", "G₀W₀ of the host in our DFT code (4 atoms): 22 s on 16 vCPUs (Intel Xeon).", "G₀W₀ of a doped supercell in our DFT code, 2 runs (48 atoms): 52 to 147 s each on 16 vCPUs (AMD EPYC)."]}